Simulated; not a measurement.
{"property": "XPS core-level shifts at a defect", "host": "silicon", "formula": "Si", "space_group": "Fd-3m", "defect": "Al on a site of Si next to an interstitial C", "symbol": "Al_Si–C_i(-1)", "charge": -1, "series": ["Core-level shifts of C in silicon", "Core-level shifts of Al in silicon", "Core-level shifts of the host's atoms around a guest on a site of Si next to an interstitial C in silicon"], "method": "Every value is calculated by DFT, and not measured, in the plane-wave PAW program VASP 6.6.1. The cell has 216 sites, on a lattice from r²SCAN in our DFT code, with one mean-value k-point, a cutoff of 410 eV and the PAW files Al_GW, C and Si_GW. The start is the lowest state of this charge in an earlier search of many sites, shapes and spins, in r²SCAN and HSE06. Its relaxation is in the meta-GGA r²SCAN, as a closed shell. That state's bonds, charges and core levels are used to choose at most three atoms, within 5.5 Å of the defect. On that structure, r²SCAN, the screened hybrid HSE06 and the GGA PBEsol give each one's binding energy as the difference of two total energies (ΔSCF), without and with a whole core hole. Its electron leaves the cell, the valence electrons relax, and the atoms and the other core electrons are held. The hole has no spin, and there is no spin–orbit coupling. Such an energy holds a constant of the PAW file, so only its shift is given, from a reference in the same supercell. Our own code aligns each cell with the perfect one by its far atoms' core levels, and takes out the potential of a charged defect's images, as Kumagai and Oba's point charges (Phys. Rev. B 89, 195205) in the crystal's calculated static permittivity. The warm-ups start from neutral atoms' density, which in a charged cell draws a harmless warning from VASP's mixer (BRMIX).", "definitions": "A positive shift is to a higher binding energy. It's that between two peaks of one sample, with one Fermi level, in the limit of few defects. A defect that moves the Fermi level also moves all the peaks together, which isn't counted. A charged defect's own potential is counted, with no screening by free carriers or by a nearby defect of the other sign. The initial-state part is from the Kohn–Sham core level in the ground state, and the screening part is the rest, which is negative where the electrons screen the hole better than at the reference. The final state is the one that an SCF with a closed shell reached, and there are no satellites, widths or intensities. Few atoms lie beside a dilute defect, so a shift doesn't show that its peak could be seen. A small v is a vacancy.", "lab_check": "This method missed its lab check, whose mark was a mean miss of 25%. On 36 shifts of a host's atom with one or two known bonds changed, r²SCAN's mean miss was 0.63 eV, or 56% of the measured shifts' mean size (59% in HSE06 and 52% in PBEsol). Of the 34 that were measured at 0.3 eV or more, it gave 33 the right sign and 1 almost no shift, but it gave the smaller shift of Si–H in silicon the wrong sign. All are lines of O, C, Si, Ge or As, so no metal's line was checked, and none was measured at a lone defect in a bulk crystal. They are of the same bond at a surface, at an interface or in a film, where its strain, screening and charge differ. Our shift was too large in 13 of the 14 where our defect was charged (mostly O–H), and too small in 15 of the 22 where it was neutral. On 6 shifts between two forms of a guest, mostly in heavily doped or implanted samples, r²SCAN's mean miss was 2.55 eV (89%), with every sign right. Most of that miss is from two shifts in SiO₂ between forms of opposite charge, which it made about 2.5 times too large.", "known_error": "In our tests in r²SCAN, a cell about twice as large moved 35 shifts at 16 charged defects by a mean 0.02 eV (1.5% of their mean size) and at most 0.08, and 12 shifts at 6 neutral ones by a mean 0.04 eV (6%) and at most 0.15, at a deep defect in silicon. A cutoff of 600 eV with harder PAW files for the light elements moved 20 shifts by a mean 0.01 eV (0.7%). Like atoms' core levels in the perfect cells differ by up to 0.04 eV, and mostly by under 0.01, so a shift of under 0.1 eV means little. Searching 61 defects again, with three times the random moves, found a lower state at 7 of their 183 stable charges (4%).", "notes": ["With one k-point, atoms that should be alike beside a deep defect in silicon can differ in their places and shifts, and the most shifted of them is the one given. ", "In our tests on a few gas molecules, the frozen core of this PAW file for Al put two Al 2p shifts a mean 0.15 eV (12%) off all-electron ΔSCF's in PySCF.", "In our tests on a few gas molecules, the frozen core of this PAW file for Si made Si 2p shifts about 10% larger than all-electron ΔSCF's in PySCF with bonds to F or Cl, and about 20% with bonds to O."], "lines": [{"line": "C 1s", "atom": "C1", "which": "the defect's own C", "neighbours_in_r²SCAN": "3 Si at 1.76 to 1.80 Å", "against": "the line of C_Si(0) in the same crystal", "shift_eV": {"r²SCAN": -2.87, "HSE06": -3.01, "PBEsol": -2.65}, "agreement_between_methods": "The three methods agree on the sign. They span 0.36 eV, or 13% of their mean size.", "parts_in_r²SCAN_eV": {"initial_state": -2.82, "screening": -0.05}, "alignment_and_images_included_in_r²SCAN_eV": -0.16, "reference_sites_in_r²SCAN": [{"neighbours": "4 Si at 2.01 to 2.02 Å"}]}, {"line": "Al 2p", "atom": "Al2", "which": "the defect's own Al", "neighbours_in_r²SCAN": "5 Si at 2.43 to 3.09 Å", "against": "the line of Al_Si(-1) in the same crystal", "shift_eV": {"r²SCAN": 0.78, "HSE06": 0.8, "PBEsol": 0.73}, "agreement_between_methods": "The three methods agree on the sign. They span 0.07 eV, or 9% of their mean size.", "parts_in_r²SCAN_eV": {"initial_state": 0.82, "screening": -0.04}, "alignment_and_images_included_in_r²SCAN_eV": 0.02, "reference_sites_in_r²SCAN": [{"neighbours": "4 Si at 2.41 to 2.42 Å"}]}, {"line": "Si 2p", "atom": "Si5", "which": "the Si whose bonds the defect changes most, or one of several such, which is on or near a site of its own, 1.8 Å from the nearest part of the defect", "neighbours_in_r²SCAN": "1 C at 1.80 Å, 3 Si at 2.33 to 2.44 Å and 1 Al at 2.63 Å", "against": "the line of Si in the perfect crystal", "shift_eV": {"r²SCAN": -0.18, "HSE06": -0.21, "PBEsol": -0.18}, "agreement_between_methods": "The three methods agree on the sign. They span 0.03 eV, or 16% of their mean size.", "parts_in_r²SCAN_eV": {"initial_state": -0.24, "screening": 0.06}, "alignment_and_images_included_in_r²SCAN_eV": -0.2, "reference_sites_in_r²SCAN": [{"neighbours": "4 Si at 2.36 Å"}]}], "structure_in_r²SCAN": {"shape": "One C lies between the sites, with 3 Si at 1.76 to 1.80 Å. One Al lies 0.36 Å from a 4-fold site of Si, with 5 Si at 2.43 to 3.09 Å. Those two atoms are 3.88 Å apart. Of the host's other atoms, these have drawn apart: Si–Si from 2.36 to 3.18 Å.", "largest_force_eV_per_Å": 0.01, "triplet_above_the_closed_shell_at_this_structure_and_k_point_eV": 0.59, "nearest_and_most_shifted_atoms": {"columns": "atom, x, y and z (Å from the defect's middle), and initial-state shift (eV; Al 2p, C 1s and Si 2p) from its own site in the perfect crystal, or for one of the defect's own atoms from its reference", "rows": ["C1 1.309 1.310 0.579 -2.82", "Al2 -1.309 -1.309 -0.578 +0.82", "Si3 0.853 0.853 -1.054 -0.19", "Si4 2.515 2.515 1.084 -0.48", "Si5 0.100 0.100 1.138 -0.24", "Si6 -0.136 -2.935 -1.948 -0.75", "Si7 -2.935 -0.136 -1.948 -0.75", "Si8 -2.794 -2.794 0.825 -0.44", "Si9 3.965 1.175 2.298 -0.46", "Si10 1.175 3.965 2.298 -0.46", "Si11 1.205 -1.614 2.265 -0.33", "Si12 -1.614 1.205 2.266 -0.33", "Si13 -0.357 2.523 -2.100 -0.36", "Si14 2.524 -0.357 -2.100 -0.37", "Si15 2.563 -0.214 3.597 -0.25", "Si16 -0.214 2.563 3.597 -0.25", "Si17 1.172 -1.687 -3.430 -0.42", "Si18 -1.688 1.172 -3.430 -0.42"]}, "references": {"Al_Si(-1)": "One Al lies on a 4-fold site of Si, with 4 Si at 2.41 to 2.42 Å.", "C_Si(0)": "One C lies on a 4-fold site of Si, with 4 Si at 2.01 to 2.02 Å."}, "primitive_cell_Å": ["0.0000 2.7221 -2.7221", "-2.7221 -2.7221 0.0000", "0.0000 2.7221 2.7221"], "supercell_matrix": [[-3, -6, -3], [-3, 0, 3], [-3, 0, -3]], "nearest_image_Å": 16.3}, "run_times": ["r²SCAN relaxation in VASP, with core levels and a triplet's single point, 2 runs (216 to 217 atoms): 1,450 to 3,955 s each on 16 vCPUs (AMD EPYC).", "r²SCAN relaxation of the perfect cell in VASP, with core levels and Bader charges (216 atoms): 645 s on 16 vCPUs (AMD EPYC).", "r²SCAN relaxation in VASP, with core levels, a triplet's single point and Bader charges (216 atoms): 1,351 s on 16 vCPUs (AMD EPYC).", "r²SCAN single point in VASP, and its Bader charges in critic2 (216 atoms): 600 s on 16 vCPUs (AMD EPYC).", "r²SCAN single points without a core hole and with each, in VASP, from a semilocal warm-up, 4 runs (216 to 217 atoms): 972 to 2,903 s each on 16 vCPUs (AMD EPYC).", "HSE06 single point without a core hole, in VASP, from a semilocal warm-up, 4 runs (216 to 217 atoms): 1,360 to 2,268 s each on 16 vCPUs (AMD EPYC).", "HSE06 single point with a core hole, in VASP, from a semilocal warm-up, 6 runs (216 to 217 atoms): 1,426 to 2,372 s each on 16 vCPUs (AMD EPYC).", "PBEsol single points without a core hole and with each, in VASP, from a semilocal warm-up, 4 runs (216 to 217 atoms): 401 to 751 s each on 16 vCPUs (AMD EPYC).", "PBEsol single point without a core hole, in VASP, from a semilocal warm-up (216 atoms): 205 s on 16 vCPUs (AMD EPYC)."]}